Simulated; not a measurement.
{"formula": "ScMgZr2O", "space_group": "P4/mmm", "property": "orbital make-up of the electronic states", "method": {"name": "r²SCAN, with Löwdin's projections of the states", "program": "our DFT code", "known_error": "In our tests on 61 crystals, our DFT code and VASP agreed within 0.05 eV on a centre and 1 point on a share nine times in ten, but another choice of orbitals often changes a share by 10 to 60% of itself, and typically moves a centre by 0.1 eV, or by 0.3 for an early metal's d and 0.7 for a metal's p."}, "notes": ["Our DFT code projects the states on free atoms' orbitals, made orthogonal by Löwdin's method, and our own script averages over energy, so counts and shares are approximate.", "A shell's centre is the mean energy of the middle 80% of its filled states, over all its element's atoms, and its marks are the means around their 10% and 90% points. Its count includes its share of the bonds, so a formally empty shell has one too.", "What a shell has below the lowest energy that is counted, as in the 2s bands of N, O and F, is left out, so its count can be short.", "Energies are from the Fermi level, and states are counted down to −12 eV. A shell may have gaps between its marks, so its centre is a mean and needn't be a level. Weight in a distant band can pull a mark far out, and the centre too.", "Densities of states are of both spins, and are converged to about 5%, except beside narrow peaks and in dips. Those at the Fermi level are averaged over about 0.1 eV, so beside a steep edge they take in its tail.", "The rest of the states lies in shells that aren't named, such as most elements' outer s, or in no orbital, as between the atoms. Most metals' empty p shells aren't projected on, so their neighbours' counts and shares take in part of that weight.", "The d shell of Sc is wide enough to take in part of the neighbours' states, so its weight in the filled states and at the Fermi level can be too high."], "structure": {"cell": {"a": 4.541, "c": 4.374}, "sites": [["Sc", "1a", 0, 0, 0], ["Mg", "1c", 0.5, 0.5, 0], ["Zr", "2e", 0, 0.5, 0.5], ["O", "1b", 0, 0, 0.5]], "relaxed_in": "r²SCAN", "starting_structure": "a calculated one from the Alexandria database"}, "values": {"filled_shells": {"Sc 3d": {"electrons_per_atom": 1.9, "centre_eV": -1.68, "lower_mark_eV": -6.0, "upper_mark_eV": -0.3}, "Zr 4d": {"electrons_per_atom": 3.2, "centre_eV": -1.56, "lower_mark_eV": -5.5, "upper_mark_eV": -0.3}, "O 2p": {"electrons_per_atom": 4.9, "centre_eV": -7.07, "lower_mark_eV": -7.9, "upper_mark_eV": -6.2}}, "states_at_the_fermi_level_per_eV_per_atom": 0.55, "mean_states_per_eV_per_atom_in_ranges_from_the_fermi_level": {"−1.5 to 0 eV": 0.73, "−0.3 to 0 eV": 0.64, "0 to 0.3 eV": 0.65, "0 to 1.5 eV": 0.84}, "shares_at_the_fermi_level_percent": {"Zr 4d": 64, "Sc 3d": 20, "O 2p": 3, "the rest": 13}, "states_at_the_fermi_level_per_eV_per_atom_of_its_element": {"Sc 3d": 0.56, "Zr 4d": 0.88, "O 2p": 0.069}}, "ground_state": {"method": "r²SCAN", "program": "our DFT code", "energy_above_hull_meV_per_atom": 120, "magnetic_order": "none"}, "notes_on_the_results": {"notes": ["Within 1.5 eV of the Fermi level the density of states, per eV and atom and averaged over about 0.1 eV, is highest (1.06) at +1.00 eV. Within 1.5 eV of the Fermi level it is lowest (0.49) at −0.45 eV."]}, "run_times": {"this_property": ["Our DFT code, r²SCAN single point with density of states (5 atoms, 8×8×8 k-mesh, 15×15×15 k-mesh for the density of states): 22 s on 4 vCPUs (AMD EPYC)."]}}